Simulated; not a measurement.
{"material": "CuAu(101) on HfO₂(001) (baddeleyite structure)", "family": "metal films on oxides and halides", "design": {"metal": "CuAu(101)", "substrate": "HfO2(001)"}, "interface": "CuAu(101) on HfO₂(001) (baddeleyite structure)", "metal_structure": "L1₀", "model": "A clean film on a clean face, at 0 K. It is strained to a common cell with at least six of its atoms to a layer, and never to a smaller one or a multiple of that, even where the two lattices match, so it usually meets the face at many different sites. The work of adhesion is the work to part them, or twice the metal's surface energy if that is less. The contact angle follows from it by the Young–Dupré equation.", "method": "r²SCAN+rVV10 with PAW at 450 eV, in the DFT code. The learned potential PET-MAD searched for the face's reconstruction and the film's placing, and DFT relaxed the lowest that it found, with the ceramic's lower half held and the film's outer layers rigid. There is no dipole correction. Each material's crystal and surface energy, and an insulator's band edges, were calculated once beforehand, and aren't among this design's timed runs.", "check_against_measurements": {"summary": "The work of adhesion was compared with published wetting, mostly read at second hand (Harding 1970, Ogino 1973, Li 1992, Gladkikh 2015, and others). Nearly all is of liquid drops, whose works were divided by 0.78, the median ratio of the liquids' measured tensions to the calculated surface energies. On 46 pairs, changes were 0.73 J/m² off, against 0.84 for predicting none, but changes of substrate alone were no better than predicting none, and Fe, Co and Ni on silica came out about 1 J/m² too low. So the least change is supported only for a change of metal. A single contact angle, fitted to all pairs, does better, at 0.60. Pairs that reacted in the laboratory were left out, though some are allowed here, such as Ti on MgO. The angle was not scored, and the height and the barrier are unchecked. Three pairs that were found later, on Y₂O₃ and BaTiO₃, were missed by 0.4 to 0.6 J/m², and leave those figures nearly as they are. Only 16 of the listed crystals were compared, so the rest are unchecked, as are films of Sb, Bi and compounds.", "properties": {"work of adhesion": {"bar": "missed, with an error in a change of 0.73 J/m² where at most 0.45 was allowed, and 73% of signs right where 80% were needed", "least_change_taken_as_resolved": "0.8 J/m²"}}, "failed": {"a work of adhesion's change between two substrates": "an error in a change of 0.68 J/m², against a bar of 0.45 and 0.60 for predicting no change"}}, "warnings": ["The film is perfectly ordered, and none of its elements is let gather at a face. Its contact angle is only formal."], "work_of_adhesion_J_per_m2": 1.05, "work_to_part_J_per_m2": 1.05, "work_to_part_before_sides_relax_J_per_m2": 1.38, "work_to_part_by_PET_MAD_J_per_m2": 0.69, "given_back_as_sides_relax_J_per_m2": {"film": 0.15, "ceramic": 0.18}, "contact_angle_degrees": 105, "metal_surface_energy_J_per_m2": 1.41, "ceramic_surface_energy_mean_of_both_faces_J_per_m2": 2.01, "first_layer_above_highest_ceramic_atom_angstrom": 1.88, "first_layer_to_nearest_ceramic_atom": {"Au–O": {"least_angstrom": 2.47, "mean_angstrom": 2.84, "film_atoms": 4, "film_atoms_near_the_least": 1, "near_means_within_angstrom": 0.35}, "Au–Hf": {"least_angstrom": 2.94, "mean_angstrom": 3.31, "film_atoms": 4, "film_atoms_near_the_least": 1, "near_means_within_angstrom": 0.35}, "Cu–O": {"least_angstrom": 1.97, "mean_angstrom": 2.27, "film_atoms": 4, "film_atoms_near_the_least": 3, "near_means_within_angstrom": 0.35}, "Cu–Hf": {"least_angstrom": 2.93, "mean_angstrom": 3.21, "film_atoms": 4, "film_atoms_near_the_least": 2, "near_means_within_angstrom": 0.35}}, "in_the_top_angstrom_of_a_cell_of_the_bare_face": "2 O and 1 Hf", "area_angstrom2": 52.8, "film_principal_strains": [0.069, -0.0434], "angle_as_laid_between_film_shortest_in_plane_bond_and_face_shortest_repeat_degrees": 27.0, "k_mesh": [5, 3, 1], "electron_barrier_with_HSE06_edges_eV": 1.92, "ceramic_HSE06_gap_on_its_mesh_eV": 5.71, "barrier_range_over_the_middle_atoms_eV": 0.49, "barrier_definition": "The bulk's HSE06 conduction edge, lined up on the electrostatic potential at the slab's middle atoms, less the slab's r²SCAN+rVV10 Fermi level. The range is the span of those atoms' line-ups. That span is between single sites of a thin, relaxed slab, and isn't the mean's error. In 173 test designs the innermost atoms alone moved the mean by at most about 0.25 eV.", "bulk_HSE06_and_r2SCAN_edges_seconds_on_16_CPUs": 60, "crystals": ["HfO₂ is indexed in P21/c, with a = 5.092 Å, b = 5.184 Å, c = 5.259 Å, β = 99.3°, as DFT relaxed it.", "CuAu is indexed in P4/mmm, with a = 2.845 Å, c = 3.533 Å, as DFT relaxed it. It started from the Crystallography Open Database's entry 9004223, which PET-MAD relaxed first."], "structure_relaxed_by_PET_MAD": {"cell_angstrom": [[0.0, 5.184, 0.0], [-10.185, 0.0, 0.0], [0.0, 0.0, 29.576]], "elements": ["O", "O", "O", "O", "Hf", "Hf", "Hf", "Hf", "O", "O", "O", "O", "O", "O", "O", "O", "Hf", "Hf", "Hf", "Hf", "O", "O", "O", "O", "O", "O", "O", "O", "Hf", "Hf", "Hf", "Hf", "O", "O", "O", "O", "O", "O", "O", "O", "Hf", "Hf", "Hf", "Hf", "O", "O", "O", "O", "Cu", "Cu", "Cu", "Cu", "Au", "Au", "Au", "Au", "Cu", "Cu", "Cu", "Cu", "Au", "Au", "Au", "Au", "Cu", "Cu", "Cu", "Cu", "Au", "Au", "Au", "Au", "Cu", "Cu", "Cu", "Cu", "Au", "Au", "Au", "Au"], "positions_angstrom": [[-3.605, 1.514, 5.5], [-8.697, 1.514, 5.5], [-1.298, 4.166, 5.854], [-6.39, 4.166, 5.854], [-4.824, 0.239, 6.414], [-9.917, 0.239, 6.414], [-2.47, 2.762, 6.657], [-7.562, 2.762, 6.657], [-0.964, 1.546, 7.155], [-6.056, 1.546, 7.155], [-4.054, 3.871, 7.583], [-9.146, 3.871, 7.583], [-3.684, 1.202, 8.057], [-8.776, 1.202, 8.057], [-1.736, 3.508, 8.587], [-6.828, 3.508, 8.587], [-0.063, 2.372, 8.974], [-5.155, 2.372, 8.974], [-2.92, 4.947, 9.362], [-8.012, 4.947, 9.362], [-1.264, 0.927, 9.732], [-6.357, 0.927, 9.732], [-4.505, 3.844, 10.377], [-9.597, 3.844, 10.377], [-4.035, 1.319, 10.708], [-9.121, 1.324, 10.702], [-2.146, 4.225, 11.237], [-7.255, 4.258, 11.24], [-0.496, 0.204, 11.61], [-5.609, 0.23, 11.609], [-3.369, 2.821, 12.002], [-8.457, 2.821, 12.004], [-1.717, 1.623, 12.411], [-6.745, 1.717, 12.396], [-4.837, 3.986, 12.95], [-9.976, 3.918, 12.963], [-4.431, 1.344, 13.47], [-9.548, 1.239, 13.404], [-2.496, 3.605, 13.874], [-7.569, 3.666, 13.833], [-0.941, 2.384, 14.243], [-6.036, 2.462, 14.285], [-3.672, 4.999, 14.603], [-8.782, 4.96, 14.654], [-2.005, 0.937, 15.171], [-7.188, 1.02, 15.024], [-9.885, 3.386, 15.473], [-5.074, 3.875, 15.501], [-7.371, 3.901, 17.594], [-14.91, 4.542, 17.356], [-9.754, 2.722, 17.353], [-12.194, 6.18, 17.207], [-9.697, 5.318, 17.456], [-7.151, 6.465, 17.481], [-12.315, 3.592, 17.531], [-14.651, 1.914, 17.448], [-8.286, 5.331, 19.666], [-15.98, 6.529, 19.664], [-10.853, 4.121, 19.646], [-13.492, 2.734, 19.694], [-8.405, 2.729, 19.668], [-15.944, 3.923, 19.667], [-10.977, 6.707, 19.581], [-13.434, 5.313, 19.581], [-6.892, 2.999, 21.859], [-14.531, 4.295, 21.859], [-9.438, 6.887, 21.859], [-11.985, 5.591, 21.859], [-9.438, 4.295, 21.86], [-6.892, 5.591, 21.86], [-11.985, 2.999, 21.86], [-14.531, 6.887, 21.86], [-7.894, 4.529, 24.075], [-15.532, 5.825, 24.075], [-10.44, 3.233, 24.075], [-12.986, 7.121, 24.075], [-7.894, 7.121, 24.076], [-15.532, 3.233, 24.076], [-10.44, 5.825, 24.076], [-12.986, 4.529, 24.076]]}, "structure_relaxed_by_DFT": {"cell_angstrom": [[0.0, 5.184, 0.0], [-10.185, 0.0, 0.0], [0.0, 0.0, 29.576]], "elements": ["O", "O", "O", "O", "Hf", "Hf", "Hf", "Hf", "O", "O", "O", "O", "O", "O", "O", "O", "Hf", "Hf", "Hf", "Hf", "O", "O", "O", "O", "O", "O", "O", "O", "Hf", "Hf", "Hf", "Hf", "O", "O", "O", "O", "O", "O", "O", "O", "Hf", "Hf", "Hf", "Hf", "O", "O", "O", "O", "Cu", "Cu", "Cu", "Cu", "Au", "Au", "Au", "Au", "Cu", "Cu", "Cu", "Cu", "Au", "Au", "Au", "Au", "Cu", "Cu", "Cu", "Cu", "Au", "Au", "Au", "Au", "Cu", "Cu", "Cu", "Cu", "Au", "Au", "Au", "Au"], "positions_angstrom": [[-3.605, 1.514, 5.5], [-8.697, 1.514, 5.5], [-1.298, 4.166, 5.854], [-6.39, 4.166, 5.854], [-4.824, 0.239, 6.414], [-9.917, 0.239, 6.414], [-2.47, 2.762, 6.657], [-7.562, 2.762, 6.657], [-0.964, 1.546, 7.155], [-6.056, 1.546, 7.155], [-4.054, 3.871, 7.583], [-9.146, 3.871, 7.583], [-3.684, 1.202, 8.057], [-8.776, 1.202, 8.057], [-1.736, 3.508, 8.587], [-6.828, 3.508, 8.587], [-0.063, 2.372, 8.974], [-5.155, 2.372, 8.974], [-2.92, 4.947, 9.362], [-8.012, 4.947, 9.362], [-1.264, 0.927, 9.732], [-6.357, 0.927, 9.732], [-4.505, 3.844, 10.377], [-9.597, 3.844, 10.377], [-4.038, 1.325, 10.686], [-9.118, 1.331, 10.669], [-2.161, 4.254, 11.239], [-7.264, 4.275, 11.236], [-0.492, 0.222, 11.614], [-5.606, 0.236, 11.624], [-3.377, 2.832, 12.014], [-8.455, 2.82, 12.021], [-1.7, 1.67, 12.348], [-6.73, 1.737, 12.357], [-4.854, 3.994, 12.938], [-9.985, 3.941, 12.941], [-4.423, 1.34, 13.441], [-9.542, 1.254, 13.344], [-2.536, 3.58, 13.885], [-7.588, 3.637, 13.835], [-0.955, 2.384, 14.221], [-6.036, 2.446, 14.295], [-3.693, 5.006, 14.632], [-8.81, 4.953, 14.634], [-1.933, 0.861, 15.062], [-7.211, 0.99, 14.953], [-9.877, 3.348, 15.416], [-5.121, 3.864, 15.458], [-7.398, 4.056, 17.53], [-14.847, 4.349, 17.321], [-9.74, 2.758, 17.291], [-12.193, 6.07, 17.1], [-9.699, 5.354, 17.404], [-7.21, 6.623, 17.38], [-12.326, 3.487, 17.459], [-14.639, 1.713, 17.226], [-8.301, 5.409, 19.593], [-16.005, 6.63, 19.551], [-10.899, 4.222, 19.568], [-13.628, 2.758, 19.579], [-8.433, 2.8, 19.574], [-16.002, 4.013, 19.583], [-11.03, 6.805, 19.455], [-13.443, 5.327, 19.47], [-6.877, 2.973, 21.74], [-14.516, 4.269, 21.74], [-9.424, 6.861, 21.74], [-11.97, 5.565, 21.74], [-9.424, 4.269, 21.74], [-6.877, 5.565, 21.74], [-11.97, 2.973, 21.74], [-14.516, 6.861, 21.74], [-7.879, 4.502, 23.956], [-15.518, 5.798, 23.956], [-10.425, 3.207, 23.956], [-12.971, 7.094, 23.956], [-7.879, 7.094, 23.956], [-15.518, 3.207, 23.956], [-10.425, 5.798, 23.956], [-12.971, 4.502, 23.956]]}, "run_times": ["search of a film's placings with PET-MAD (80 atoms): 88 s on 16 vCPUs (AMD EPYC).", "r²SCAN+rVV10 relaxation of a slab, 5 runs (32 to 80 atoms): 57 to 365 s each on 16 vCPUs (AMD EPYC, Intel Xeon).", "r²SCAN+rVV10 levels of a slab (80 atoms): 153 s on 16 vCPUs (AMD EPYC)."]}